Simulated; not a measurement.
{"formula": "Tl4AlF7", "space_group": "C2/m", "property": "spin–orbit splittings at the band edges", "method": {"name": "r²SCAN with spin–orbit coupling", "program": "dft", "known_error": "In our tests on 11 semiconductors with no atom heavier than tellurium, r²SCAN's split-off energies were typically 5% under the measured ones (in Carrier and Wei, arXiv:cond-mat/0403409), while its gaps are usually too narrow, and its spin splittings have had only one test against measurement (Sakano et al., arXiv:1205.3005)."}, "notes": ["The bands, and so the gap, were made self-consistent with spin–orbit coupling, with no atom moved.", "The crystal has an inversion, which with time reversal keeps every level twofold, so no band's spins are split.", "Coordinates of k are in the reciprocal axes of the conventional cell.", "The remaining notes are on the crystal's structure and ground state.", "Without spin–orbit coupling, the gap in r²SCAN+rVV10 of a halide of Tl or Pb is typically about 10% too narrow.", "With spin–orbit coupling a gap in r²SCAN+rVV10 is usually too narrow, so it needn't be nearer the real one than the gap without."], "caution": "The crystal's structure or ground state is in some doubt; see the notes after the results.", "structure": {"cell": {"a": 12.967, "b": 3.733, "c": 11.175, "beta": 126.47}, "sites": [["Tl", "4i", 0.2182, 0, 0.6332], ["Tl", "4i", 0.4158, 0, 0.1968], ["Al", "2a", 0, 0, 0], ["F", "2b", 0, 0.5, 0], ["F", "4i", 0.0813, 0, 0.1974], ["F", "4i", 0.148, 0, 1.022], ["F", "4i", 0.3565, 0, 0.5541]], "relaxed_in": "r²SCAN+rVV10", "starting_structure": "a calculated one from the Alexandria database"}, "values": {"r²SCAN_gap_without_the_coupling_eV": 3.67, "r²SCAN_gap_with_the_coupling_eV": 3.47, "valence_top_at": "near k = (0.92, 0.32, −0.94)", "conduction_bottom_at": "near k = (0.98, 0.47, −0.5)", "valence_spin_splitting_meV": 0, "valence_spin_splitting_coefficient_α_eV_Å": 0, "conduction_spin_splitting_meV": 0, "conduction_spin_splitting_coefficient_α_eV_Å": 0}, "ground_state": {"method": "r²SCAN+rVV10", "program": "dft", "energy_above_hull_meV_per_atom": 35, "magnetic_order": "none"}, "notes_on_the_results": {"notes": ["Without the coupling, neither edge is a threefold level that lies clear of the other bands, so no split-off energy is given.", "The remaining notes are on the crystal's structure and ground state.", "The crystal's relaxation moved far from the starting structure.", "The crystal's strongest bonds, judged by their lengths, formed layers before its relaxation, and now form a three-dimensional network."]}, "run_times": {"this_property": ["r²SCAN single point, 2 runs (12 atoms): 17 s (48 k-points) and 20 s (180 k-points) on 4 vCPUs (Intel Xeon).", "r²SCAN single point with band energies (12 atoms, 48 k-points, bands at 91 k-points): 14 s on 16 vCPUs (Intel Xeon).", "r²SCAN single point with band energies, 2 runs (12 atoms, 48 k-points): 11 s (bands at 15 k-points) and 19 s (bands at 71 k-points) on 4 vCPUs (Intel Xeon).", "r²SCAN+SOC single point with band energies (12 atoms, 48 k-points, with a search for the band edges over many further k-points): 14 s on 16 vCPUs (Intel Xeon).", "Together these used 12 vCPU-minutes."]}}